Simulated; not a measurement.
{"formula": "KCeIn2Br6", "space_group": "R3", "property": "relaxed structure and formation energy", "method": {"name": "r²SCAN+U (U = 1 eV on Ce)", "program": "dft", "known_error": "On oxides and halides of Ce and uranium in our tests, it missed measured formation enthalpies by 0.04 eV per atom on average."}, "notes": ["A learned potential took the relaxation's first steps, and DFT finished it. No distortion of lower symmetry was looked for, except any that an order of spins or orbitals brings, so the crystal may be unstable against one.", "The hull is built from a list of measured and predicted phases of these elements, in the same method. Most of those were relaxed by a learned potential and then loosely by DFT, which in a few left the potential's cell as it was.", "The energies of the metals with a U, and of O₂, F₂ and Cl₂, each have a shift that is fitted to measured formation enthalpies.", "A label such as In1 counts that element's sites, in the structure's order.", "Our list of phases has no other structure of this formula, so none was compared.", "The electrons with a U may settle in several states, and this is the lowest that a search found in this cell. The moment on Ce is the spin alone, without the orbital moment, which opposes the spin and is usually larger.", "In our tests on UO₂, CeO₂ and CeF₃, the gap in r²SCAN+U was about 1 to 3 eV too narrow (against the measured gaps in Chen and Kaltsoyannis, J. Phys. Chem. C 126, 11426, 2022; Lukens et al., Chemical Science, 2023; and Itoh et al., Journal of Luminescence, 2009).", "r²SCAN+U can choose the wrong magnetic order, or give one to a crystal that really has none."], "caution": "Some of these results are doubtful; see the notes after them.", "values": {"formation_energy_eV_per_atom": -1.582, "energy_above_hull_meV_per_atom": 43, "band_gap_eV": 2.14, "gap_is_direct": true, "least_direct_gap_eV": 2.14, "density_g_per_cm3": 3.71, "volume_Å3_per_atom": 39.72, "magnetic_order": "ferromagnetic", "kind_of_order_is_decided_in_this_method": false, "net_moment_μB_per_formula_unit": 1.0, "dimensions_of_bonding": 3, "is_polar": true, "nearest_neighbours_Å": {"Ce–Br": 2.91, "K–Br": 3.22, "In–Br": 3.23}, "neighbours": {"K": "6 Br (3 at 3.22 and 3 at 3.31 Å) [KBr₆ octahedron, angles 83 to 106°]", "Ce": "6 Br (3 at 2.91 and 3 at 2.95 Å) [CeBr₆ octahedron, angles 83 to 97°]", "In1": "6 Br (3 at 3.23 and 3 at 3.44 Å)", "In2": "6 Br (3 at 3.32 and 3 at 3.33 Å)", "Br1": "1 Ce at 2.91 Å, 1 K at 3.31 Å and 2 In at 3.32 and 3.44 Å", "Br2": "1 Ce at 2.95 Å, 1 K at 3.22 Å and 2 In at 3.23 and 3.33 Å"}, "lowest_mixture_of_other_formulas": [{"formula": "CeIn2Br5", "space_group": "Pnma", "share_of_atoms": 0.4, "formation_energy_eV_per_atom": -1.519, "structure_is_from": "Alexandria"}, {"formula": "K2CeBr5", "space_group": "Pnma", "share_of_atoms": 0.4, "formation_energy_eV_per_atom": -2.16, "structure_is_from": "the Materials Project"}, {"formula": "InBr", "space_group": "Cmcm", "share_of_atoms": 0.2, "formation_energy_eV_per_atom": -0.765, "structure_is_from": "the Materials Project"}], "energy_above_that_mixture_meV_per_atom": 43}, "structure": {"cell": {"a": 8.241, "c": 20.259}, "sites": [["K", "3a", 0, 0, 0], ["Ce", "3a", 0, 0, 0.4897], ["In", "3a", 0, 0, 0.2809], ["In", "3a", 0, 0, 0.789], ["Br", "9b", 0.0011, 0.3975, 0.2283], ["Br", "9b", 0.0671, 0.6786, 0.0622]], "relaxed_in": "r²SCAN+U (U = 1 eV on Ce)", "before_relaxation": {"source": "a calculated one from the Alexandria database", "space_group": "R3", "cell": {"a": 8.218, "c": 21.121}, "sites": [["K", "3a", 0, 0, 0], ["Ce", "3a", 0, 0, 0.492], ["In", "3a", 0, 0, 0.2896], ["In", "3a", 0, 0, 0.7955], ["Br", "9b", 0.0065, 0.3901, 0.2296], ["Br", "9b", 0.0632, 0.6782, 0.0693]]}}, "notes_on_the_results": {"notes": ["Through its 6 Br, Ce shares a face with 1 In, edges with 3 In, and corners with 3 In. Through its 6 Br, In1 shares a face with 1 Ce, and corners with 3 Ce and 6 In (In–Br–In 116 to 129°). Through its 6 Br, In2 shares edges with 3 Ce, and corners with 6 In (In–Br–In 116 to 129°). That count leaves out K.", "The formation energy is relative to bcc K, Ce's fitted energy, tetragonal In and solid Br₂.", "The magnetic order is undecided, since the lowest states are too close to rank with confidence. The spins lie 8.2 Å or more apart and hardly couple, so they would be paramagnetic at all but the lowest temperatures.", "Occupations of the f shells' natural orbitals, out of 1 for each spin, with U = 1 eV on Ce: Ce, majority 1.00, 0.03 × 3, 0.01 × 3 and minority 0.02 × 3, 0.01 × 3, 0.00.", "The band gap is direct, at the zone-boundary point k = (0.5, 0, 0.5). Both edges of the gap belong to the majority spin. The valence bands are as high at the zone-boundary point k = (0, 0, 1.5), to within 0.01 eV. Here k is in the reciprocal axes of the conventional cell."]}, "run_times": {"relaxation_and_ground_state": ["The learned potential PET-MAD, first guess at the structure, which DFT may not use (10 atoms): 15 s on 4 vCPUs (Intel Xeon).", "r²SCAN+U single point, 9 runs: from 13 s (10 atoms, 16 k-points, spin-polarised, light settings) to 3.1 min (10 atoms, 3×3×3 k-mesh, spin-polarised) on 4 vCPUs (Intel Xeon), summing to 6.4 min.", "r²SCAN+U single point (20 atoms, 16 k-points, spin-polarised, light settings): 19 s on 16 vCPUs (Intel Xeon).", "r²SCAN+U search for the lowest filling of the orbitals, 2 runs (10 atoms, 9 k-points, spin-polarised, light settings): 12 to 63 s each on 4 vCPUs (Intel Xeon).", "r²SCAN+U relaxation, 4 runs (spin-polarised): from 31 s (10 atoms, 5×5×5 k-mesh, 2 steps) to 7.3 min (20 atoms, 64 k-points, 2 steps) on 16 vCPUs, summing to 9.2 min.", "r²SCAN+U single point with band energies, 2 runs (10 atoms, 128 k-points, spin-polarised): 20 s (bands at 34 k-points) and 44 s (bands at 44 k-points) on 16 vCPUs.", "Together these used 3.4 vCPU-hours."]}}